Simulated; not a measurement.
{"formula": "In2Se3", "space_group": "R-3c", "property": "plasma frequency and Fermi velocity", "method": {"name": "r²SCAN+rVV10", "program": "The DFT code and BoltzTraP2 26.3.1", "known_error": "In our tests on 28 metals, its plasma frequencies missed the measured ones by 13% in the median and were mostly too high, most of all in the magnets Fe and FeSn, at 1.7 and 2.6 times the measured."}, "caution": "Some of these results are doubtful; see the notes after them.", "structure": {"cell": {"a": 6.906, "c": 18.523}, "sites": [["In", "12c", 0, 0, 0.1454], ["Se", "18e", 0.2989, 0, 0.25]], "relaxed_in": "r²SCAN+rVV10", "starting_structure": "a calculated one from the Open Quantum Materials Database"}, "values": {"plasma_frequency_eV": null, "rms_fermi_velocity_1e5_m_per_s": null, "resistivity_times_mean_free_path_1e-16_ohm_m2": null}, "ground_state": {"method": "r²SCAN+rVV10", "program": "dft", "energy_above_hull_meV_per_atom": 23, "magnetic_order": "none"}, "notes_on_the_results": {"notes": ["BoltzTraP2 interpolated the bands from 1834 irreducible k-points. The sums over the Fermi surface are at 300 K, without spin–orbit coupling. The plasma frequency is Drude's, unscreened. All electrons are taken to have one mean free path λ, which isn't calculated. Correlations that make electrons heavier are left out. The figures below failed a check, so they are only a guide, and aren't given as values.", "The plasma frequency is 0.33 eV in the ab plane and 0.31 along c, with a root mean square of 0.32. The root-mean-square velocity is 4.58 × 10⁵ m/s. On their own k-mesh, these sums have 0.005 states per eV and atom at the Fermi level.", "The resistivity times λ is 3200 × 10⁻¹⁶ Ω m² in the ab plane and 3700 along c, with a harmonic mean of 3300. A product of over 999 isn't given as a value, since it is only rough, and the k-mesh's noise can make it far too low.", "With under 0.02 states per eV and atom at the Fermi level the sums are unsure, since the k-meshes may miss or misjudge such small pockets of carriers.", "The remaining notes are on the crystal's structure and ground state.", "The crystal lies 23 meV per atom above another structure of this formula, one built by analogy with a form of In₂S₃, in space group I4_1/amd.", "Another structure of this formula, a measured one (COD 2106380) in space group P6_1, lies 18 meV per atom below the crystal.", "The ground state's bands, in r²SCAN+rVV10, touch or overlap only slightly, and that functional can close a real gap."]}, "run_times": {"this_property": ["r²SCAN+rVV10 single point with band energies, 9 runs (10 atoms, 6×6×6 k-mesh): from 7 s (bands at 44 k-points) to 55 s (bands at 1,834 k-points) on 16 vCPUs (AMD EPYC), summing to 3.1 min.", "BoltzTraP2, band interpolation and Boltzmann transport, 5 runs (10 atoms, 5 bands): from 3 s (44 irreducible k-points) to 19 s (1,834 irreducible k-points) on 4 vCPUs (AMD EPYC), summing to 32 s.", "Together these used 52 vCPU-minutes."]}}